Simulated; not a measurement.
{"formula": "HfMn6Sn6", "space_group": "P6/mmm", "property": "vacancy", "of": {"defect": "Sn vacancy", "site": ["Sn", "2d", "1/3", "2/3", 0.5], "charge": 0}, "method": {"name": "r²SCAN supercell, relaxed in a fixed cell", "program": "dft", "known_error": "In 25 pure metals the vacancy's energy was 0.3 eV from the measured one on average and up to 1.1 eV off; no alloy or metallic compound was checked, and of magnetic compounds only two oxides, whose O vacancies were 0.3 and 0.9 eV too high."}, "notes": ["It is in an antiferromagnetic supercell of 78 atoms that repeats every 9.6 Å.", "In the compound the chemical potential of Sn is at most its element's, and wherever it is lower, the vacancy costs less by as much.", "An element's sites are numbered in the order in which the structure lists them.", "The values leave out spin–orbit coupling.", "The remaining notes are on the crystal's structure and ground state.", "r²SCAN can give a metal moments that are too large, or that the real one lacks, and can choose the wrong order.", "r²SCAN's large moments on Mn made several metals' volumes over 5% too large in our tests."], "values": {"formation_energy_with_its_atom_put_in_its_element_eV": 1.59, "the_same_with_no_atom_moved_eV": 1.67, "element_as": "grey Sn (space group Fd-3m)", "change_of_net_moment_muB": 2.6}, "structure": {"cell": {"a": 5.544, "c": 9.123}, "sites": [["Hf", "1a", 0, 0, 0], ["Mn", "6i", 0.5, 0, 0.2449], ["Sn", "2c", "1/3", "2/3", 0], ["Sn", "2d", "1/3", "2/3", 0.5], ["Sn", "2e", 0, 0, 0.3279]], "relaxed_in": "r²SCAN", "starting_structure": "a calculated one from the Materials Project"}, "ground_state": {"method": "r²SCAN", "program": "dft", "energy_above_hull_meV_per_atom": 13, "magnetic_order": "antiferromagnetic"}, "notes_on_the_results": {"notes": ["Of the sites that DFT relaxed, the cheapest is Sn2.", "Relaxing moves the nearest atoms: 6 Mn by 0.02 Å outwards; 3 Sn by 0.05 Å inwards.", "A learned potential (PET-OMat) gave DFT its first guesses, and found no other low minimum by pushing the atoms around this vacancy. The potential also relaxed nearby atoms of other elements into the empty site. Only its lowest result was a further starting structure for DFT, with one Hf moved in from 3.2 Å away. That gave no clearly lower form. Also relaxed: Sn3, 0.24 eV higher (its largest move is Hf's 0.78 Å and its shortest new contact is Hf–Mn at 3.08 Å); Sn1 from a starting structure with another element's atom in the empty site, 0.28 eV higher (its largest move is Hf's 2.99 Å and its shortest new contact is Hf–Mn at 2.78 Å); Sn1 from its first guess, 0.46 eV higher (its largest move is Sn's 0.30 Å). That comparison is only on the relaxation's coarser k-points."]}, "run_times": {"this_property": ["The learned potential PET-OMat, relaxations of a supercell with a vacancy (77 atoms, 3 defect positions): 90 s on 16 vCPUs (AMD EPYC).", "r²SCAN relaxation in a fixed cell, 7 runs (18 k-points, spin-polarised): from 66 s (77 atoms, 4 steps) to 11 min (77 atoms, 12 steps) on 16 vCPUs, summing to 29 min.", "r²SCAN single point, 5 runs (spin-polarised): from 51 s (26 atoms, 432 k-points) to 4.9 min (77 atoms, 144 k-points) on 16 vCPUs, summing to 13 min.", "r²SCAN single point (26 atoms, 54 k-points, spin-polarised): 57 s on 4 vCPUs (Intel Xeon).", "r²SCAN relaxation in a fixed cell (77 atoms, 18 k-points, spin-polarised, 6 steps): 12 min on 16 vCPUs (Intel Xeon).", "Together these used 15 vCPU-hours.", "Its runs, timed or not, include those on the perfect crystal, but not any shared ones behind its element's energy.", "Besides those, the learned potential PET-OMat, relaxations with an atom of another element moved into the empty site: 12 min on 16 vCPUs (AMD EPYC), for 64 vacancies at once."]}}